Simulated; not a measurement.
{"title": "On α-AlF₃(11-20), one Al atom takes 1 acac in exchange for the surface's halide", "sort": "ligand exchange", "process": "A model of a step in thermal atomic layer etching. Materials and reagents are varied systematically, so this pair needn't be a known or workable etch.", "surface": "α-AlF₃(11-20). The reacting atom is one of the top Al atoms, chosen for its low coordination. It starts with 5 F as neighbours, of which 1 F is terminal.", "notation": "Each energy is that of its equation's right side less the left, so it's negative where energy is released. What isn't in square brackets is a gas. acac is acetylacetonate.", "series": [{"series": "On fluorides and fluorinated surfaces, a metal atom takes 1 acac in exchange for the surface's halide", "what_changes": "the surface", "here": "α-AlF₃(11-20)"}, {"series": "On surfaces of AlF₃, a metal atom takes 1 acac in exchange for the surface's halide", "what_changes": "the face or the site", "here": "α-AlF₃(11-20)"}, {"series": "On α-AlF₃(11-20), one Al atom takes 1 of an anionic ligand in exchange for the surface's halide", "what_changes": "the ligand", "here": "acac"}, {"series": "On α-AlF₃(11-20), one Al atom takes one acac after another", "what_changes": "their number", "here": 1}], "method": {"slab": "The slab was cut from the crystal, at r²SCAN+rVV10's lattice, as a stoichiometric and nonpolar one whose ending the learned potential PET-MAD chose. Both its sides were relaxed in r²SCAN+rVV10 before its lowest atoms were held. For this record DFT relaxed all but the 20 held atoms of the slab's 128 (Al₃₂F₉₆), in a periodic cell of 11.85 by 12.49 Å at 69° (1.39 nm²) that is 30 Å high.", "dft": "Plane-wave PAW DFT in our DFT code, with a cutoff of 570 eV (around which the plane waves fade out), the Γ point alone, Gaussian smearing of 0.02 eV and a dipole correction. Each gas is one molecule in a box, at the same cutoff. Structures were converged on r²SCAN+rVV10's own forces, to 0.03 eV/Å unless a doubt says otherwise, by our optimiser, in which a learned potential only chooses the next point. Each energy is then a single point with a search for lower electronic states, magnetic ones included. The values in HSE06-D3(BJ), rev-vdW-DF2, RPBE and ωB97M-V are such single points on r²SCAN+rVV10's structures, and not those methods' own minima or saddles. RPBE has no dispersion term, so can put a state that dispersion binds, as it does a large adsorbed molecule, far too high.", "search": "Each changed surface was searched with the potential PET-MAD-S 1.6, learned from r²SCAN without spin, with D3(BJ) added, in 144 to 480 relaxations from random starts, short hot dynamics, ligands placed anew and hops of anions. Only forms in which every ligand is whole and bonded to the reacting atom, and no other metal atom has moved by over 1.6 Å, were counted. Those counts include a deeper search, from new starts and with more moves of anions, for the surface without its Al atom and 3 F. The vacancy was also searched without the limit on moves. Molecules' shapes and spins were searched with the learned potential OrbMol-v2. DFT relaxed the lowest one or few of each, and its own lowest is given. A lower form may exist.", "crystal": "The bulk crystal is AlF₃ in the space group R-3c, relaxed in r²SCAN+rVV10, with a 5×5×5 mesh of k-points."}, "known_errors": ["This sort missed our check against the temperatures at which chlorosilanes and TiCl₄ begin to etch fluoride powders, which tests only an order. Over 17 cases, the energy of an atom's whole removal from one flat face in r²SCAN+rVV10 put 28 of 38 like pairs (74%) in the measured order, where the mark was 75% and chance gives 50%. Those cases rest on seven slabs, and no other ligand or sort of surface was tested.", "A search with twice the effort and another seed led DFT to a form of one of the changed surfaces over 0.1 eV lower in 11 of 46 repeated cases (by up to 1.33 eV). Those repeats were made without any deeper search. On halides, slabs with 1.5 to 2.1 times the atoms changed 12 cases' energies by 0.076 eV on average (2.1% of their mean size), and by at most 0.22. VASP, on the same structures and where it found the same total moments, changed 26 cases' energies by 0.035 eV on average (1.3% of their mean size), and by at most 0.18. A finer k-mesh changed 24 cases' energies by 0.007 eV on average (0.2% of their mean size), and by at most 0.08.", "With two or more ligands on the atom, one search alone can miss a far lower form. ", "Molecules and crystals passed our check of the changes between like cases, against measured or tabulated enthalpies, which include the vibrations that these energies lack. r²SCAN+rVV10's mean errors, with their shares of the enthalpies' mean size, were 0.17 eV (5%) for 19 sublimations of halides, 0.10 eV (9%) for 13 gaseous dimers and adducts, 0.31 eV (33%) for 9 gas reactions that each exchange two to four F for Cl (half of it from InF₃ alone) and 0.33 eV (35%) for 4 reactions that form gaseous acetylacetonates. In the first two groups its values mostly lie above the enthalpies. On r²SCAN+rVV10's structures the four shares were 4, 8, 50 and 52% in HSE06-D3(BJ); 11, 10, 39 and 46% in rev-vdW-DF2; 43, 42, 41 and 53% in RPBE; 4, 5, 35 and 24% in ωB97M-V.", "Energies are electronic ones, extrapolated to no smearing, with no zero-point, thermal or entropy terms and no spin–orbit coupling. They hold for this slab and coverage, and the slab's size wasn't varied for this case.", "These are differences between minima. No barrier was calculated, nor any decomposition of the ligands, and each gas is the one written molecule, though some would condense or form larger ones."], "values": [{"quantity": "energy to take up the last ligand from its acid", "definition": "[the starting surface] + Hacac → [the surface with 1 acac on its Al atom and 1 F fewer] + HF", "eV": {"r²SCAN+rVV10": -1.51, "HSE06-D3(BJ)": -1.51, "rev-vdW-DF2": -1.31, "RPBE": -0.62, "ωB97M-V": -1.58}, "agreement": "The 4 methods with dispersion agree on the sign, and span 0.27 eV, or 18% of r²SCAN+rVV10's value. RPBE, without dispersion, has the same sign as r²SCAN+rVV10."}, {"quantity": "energy for the atom to leave with its ligands", "definition": "[the surface with 1 acac on its Al atom and 1 F fewer] → [the surface without its Al atom and 3 F] + AlF₂(acac)", "eV": {"r²SCAN+rVV10": 4.59, "HSE06-D3(BJ)": 4.23, "rev-vdW-DF2": 3.79, "RPBE": 1.97, "ωB97M-V": 4.42}, "agreement": "The 4 methods with dispersion agree on the sign, and span 0.80 eV, or 17% of r²SCAN+rVV10's value. RPBE, without dispersion, has the same sign as r²SCAN+rVV10."}, {"quantity": "energy for the atom to leave as its plain halide", "definition": "[the starting surface] → [the surface without its Al atom and 3 F] + AlF₃", "eV": {"r²SCAN+rVV10": 4.28, "HSE06-D3(BJ)": 3.91, "rev-vdW-DF2": 3.52, "RPBE": 2.24, "ωB97M-V": 4.06}, "agreement": "The 4 methods with dispersion agree on the sign, and span 0.76 eV, or 18% of r²SCAN+rVV10's value. RPBE, without dispersion, has the same sign as r²SCAN+rVV10."}, {"quantity": "energy of the whole removal from this site", "definition": "[the starting surface] + Hacac → [the surface without its Al atom and 3 F] + AlF₂(acac) + HF", "eV": {"r²SCAN+rVV10": 3.09, "HSE06-D3(BJ)": 2.72, "rev-vdW-DF2": 2.48, "RPBE": 1.35, "ωB97M-V": 2.84}, "agreement": "The 4 methods with dispersion agree on the sign, and span 0.61 eV, or 20% of r²SCAN+rVV10's value. RPBE, without dispersion, has the same sign as r²SCAN+rVV10."}, {"quantity": "energy of the vacancy's healing", "definition": "[the surface without its Al atom and 3 F] → [the surface without its Al atom and 3 F, with its other metal atoms free to change sites]", "eV": {"HSE06-D3(BJ)": -0.85, "rev-vdW-DF2": -0.84, "RPBE": -0.67, "ωB97M-V": -0.92}}, {"quantity": "energy of the whole removal from the bulk crystal", "definition": "[one Al atom's share of the bulk crystal] + Hacac → AlF₂(acac) + HF", "eV": {"r²SCAN+rVV10": 2.24, "HSE06-D3(BJ)": 1.94, "rev-vdW-DF2": 1.79, "RPBE": 0.92, "ωB97M-V": 2.04}, "agreement": "The 4 methods with dispersion agree on the sign, and span 0.45 eV, or 20% of r²SCAN+rVV10's value. RPBE, without dispersion, has the same sign as r²SCAN+rVV10."}, {"quantity": "energy to take up the last ligand from another reagent", "definition": "[the starting surface] + Sn(acac)₂ → [the surface with 1 acac on its Al atom and 1 F fewer] + SnF(acac)", "eV": {"r²SCAN+rVV10": -1.74, "HSE06-D3(BJ)": -1.74, "rev-vdW-DF2": -1.57, "RPBE": -1.19, "ωB97M-V": -1.72}, "agreement": "The 4 methods with dispersion agree on the sign, and span 0.17 eV, or 10% of r²SCAN+rVV10's value. RPBE, without dispersion, has the same sign as r²SCAN+rVV10."}, {"quantity": "energy of the whole removal from this site by that reagent", "definition": "[the starting surface] + Sn(acac)₂ → [the surface without its Al atom and 3 F] + AlF₂(acac) + SnF(acac)", "eV": {"r²SCAN+rVV10": 2.86, "HSE06-D3(BJ)": 2.49, "rev-vdW-DF2": 2.22, "RPBE": 0.78, "ωB97M-V": 2.7}, "agreement": "The 4 methods with dispersion agree on the sign, and span 0.64 eV, or 22% of r²SCAN+rVV10's value. RPBE, without dispersion, has the same sign as r²SCAN+rVV10."}], "notes": ["The energies of leaving and removal are to the vacancy at the atom's own site. Adding the energy of healing gives them once its neighbours have moved."], "states": {"about": "All of these are r²SCAN+rVV10's, unless a key names another method. An atom's number is its place in the cell, and a bonded neighbour is any atom within about 1.3 times the sum of the covalent radii. A slab's gap and edges are those of the whole thin slab at its k-points, surface states and underside included, so they aren't the material's own. Where a molecule has no bound empty level, its LUMO is a state of its box. The dipole is the whole cell's, and is positive where its positive end is on top. Numbers differ from state to state. Positions are those of the reacting atom, its ligands and their bonded neighbours, or of the atoms around a vacancy, with the vacuum along +z.", "each": [{"state": "the starting surface", "formula": "Al₃₂F₉₆", "bonded_neighbours_Å": {"Al32": "F117 1.64, F90 1.76, F87 1.79, F86 1.81, F102 1.83"}, "bonds_that_tie_it_to_the_surface_Å": {"Al32": [1.76, 1.79, 1.81, 1.83]}, "bader_charges_e": {"Al32": 2.65}, "gap_eV": {"r²SCAN+rVV10": 7.12, "HSE06-D3(BJ)": 8.54}, "band_edges_from_the_vacuum_eV": {"r²SCAN+rVV10": {"highest_filled": -10.54, "lowest_empty": -3.43}, "HSE06-D3(BJ)": {"highest_filled": -11.74, "lowest_empty": -3.2}}, "dipole_e_Å": 0.0, "positions_Å": "Al32 2.21 5.83 14.37; F86 1.20 7.26 14.83; F87 0.74 5.15 13.60; F90 2.78 6.72 12.96; F102 3.07 4.34 13.75; F117 3.17 5.92 15.69"}, {"state": "the surface with 1 acac on its Al atom and 1 F fewer", "formula": "Al₃₂C₅H₇O₂F₉₅", "other_starts_relaxed_by_dft_lie_higher_by_eV": [0.0], "bonded_neighbours_Å": {"Al32": "O128 1.80, O134 1.81, F87 1.84, F86 1.85, F90 1.85, F102 1.86"}, "bonds_that_tie_it_to_the_surface_Å": {"Al32": [1.84, 1.85, 1.85, 1.86]}, "ligands'_bonds_to_metal_atoms_Å": ["acac: O128–Al32 1.80, O134–Al32 1.81"], "rise_from_its_starting_place_Å": 0.19, "bader_charges_e": {"Al32": 2.64, "O128": -1.35, "O134": -1.36, "sum over the ligands": -0.81}, "gap_eV": {"r²SCAN+rVV10": 3.87, "HSE06-D3(BJ)": 4.71}, "band_edges_from_the_vacuum_eV": {"r²SCAN+rVV10": {"highest_filled": -6.74, "lowest_empty": -2.87}, "HSE06-D3(BJ)": {"highest_filled": -7.23, "lowest_empty": -2.52}}, "dipole_e_Å": 0.98, "positions_Å": "Al32 2.15 5.80 14.55; F86 1.21 7.35 14.88; F87 0.76 5.27 13.47; F90 2.79 6.66 13.04; F102 3.10 4.33 13.92; O128 1.34 4.89 15.88; C129 1.63 4.94 17.13; C130 0.79 4.10 18.02; C131 2.67 5.71 17.64; C132 3.59 6.40 16.85; C133 4.70 7.17 17.45; O134 3.55 6.40 15.55; H135 -0.27 4.28 17.81; H136 1.01 4.26 19.07; H137 0.96 3.05 17.76; H138 2.81 5.74 18.71; H139 4.71 7.11 18.54; H140 4.60 8.22 17.16; H141 5.65 6.82 17.06"}, {"state": "Hacac", "formula": "C₅H₈O₂", "bonded_neighbours_Å": {"H1": "O8 1.03"}, "bader_charges_e": {"H1": 0.65, "O8": -1.2}}, {"state": "HF", "formula": "HF", "bonded_neighbours_Å": {"H1": "F2 0.92"}, "bader_charges_e": {"H1": 0.72, "F2": -0.72}}, {"state": "the surface without its Al atom and 3 F", "formula": "Al₃₁F₉₃", "other_starts_relaxed_by_dft_lie_higher_by_eV": [0.06, 0.1, 0.26, 0.53], "bonded_neighbours_Å": {"F113": "Al21 1.68", "F85": "Al16 1.67", "Al21": "F113 1.68, F88 1.82, F90 1.83, F87 1.83, F101 1.85, F89 1.87", "Al30": "F112 1.61, F73 1.71, F83 1.71, F108 1.75", "Al24": "F116 1.61, F106 1.71, F98 1.71, F104 1.71"}, "gap_eV": {"r²SCAN+rVV10": 6.67, "HSE06-D3(BJ)": 8.06}, "dipole_e_Å": 0.44, "positions_Å": "Al21 15.94 7.26 12.10; Al24 15.96 2.72 14.42; Al30 12.26 8.63 14.19; F85 12.39 5.20 13.55; F113 14.55 6.82 12.94"}, {"state": "AlF₂(acac)", "formula": "AlC₅H₇O₂F₂", "bonded_neighbours_Å": {"Al1": "F2 1.65, F3 1.65, O10 1.80, O4 1.80"}, "bader_charges_e": {"Al1": 2.6, "F2": -0.88, "F3": -0.88, "O4": -1.35, "O10": -1.35}, "homo_lumo_gap_eV": {"r²SCAN+rVV10": 3.88, "HSE06-D3(BJ)": 4.72}, "positions_Å": "Al1 7.60 10.07 7.10; F2 6.19 9.71 6.33; F3 8.78 10.78 6.19; O4 7.27 11.06 8.56; C5 7.49 10.70 9.78; C6 7.14 11.71 10.81; C7 8.03 9.46 10.13; C8 8.38 8.48 9.20; C9 8.95 7.18 9.64; O10 8.25 8.62 7.93; H11 7.33 11.36 11.82; H12 6.08 11.97 10.71; H13 7.70 12.63 10.63; H14 8.18 9.25 11.18; H15 9.04 7.11 10.72; H16 9.93 7.04 9.18; H17 8.31 6.37 9.27"}, {"state": "AlF₃", "formula": "AlF₃", "bonded_neighbours_Å": {"Al1": "F4 1.63, F3 1.63, F2 1.63"}, "bader_charges_e": {"Al1": 2.6, "F4": -0.87}}, {"state": "the surface without its Al atom and 3 F, with its other metal atoms free to change sites", "formula": "Al₃₁F₉₃", "other_starts_relaxed_by_dft_lie_higher_by_eV": [0.0, 0.1], "bonded_neighbours_Å": {"F88": "Al30 1.76, Al21 1.79", "F85": "Al16 1.80, Al30 1.84", "Al30": "F113 1.63, F88 1.76, F73 1.78, F85 1.84, F83 1.87", "F100": "Al24 1.64", "Al27": "F111 1.62, F108 1.68, F109 1.72, F107 1.72"}, "gap_eV": {"r²SCAN+rVV10": 6.77, "HSE06-D3(BJ)": 8.18}, "dipole_e_Å": 0.13}, {"state": "Sn(acac)₂", "formula": "SnC₁₀H₁₄O₄", "bonded_neighbours_Å": {"Sn1": "O8 2.15, O22 2.15, O2 2.26, O16 2.26"}, "bader_charges_e": {"Sn1": 1.45, "O22": -1.25}}, {"state": "SnF(acac)", "formula": "SnC₅H₇O₂F", "bonded_neighbours_Å": {"Sn1": "F2 1.96, O9 2.13, O3 2.13"}, "bader_charges_e": {"Sn1": 1.44, "F2": -0.76, "O9": -1.25}}]}, "run_times": ["r²SCAN+rVV10 relaxation in our DFT code, with the learned potential PET-MAD choosing the steps, 11 runs (124 to 141 atoms): 43 to 218 s each on 16 vCPUs (AMD EPYC, Intel Xeon).", "r²SCAN+rVV10 single point in our DFT code, with a search for lower electronic states, 11 runs (124 to 141 atoms): 50 to 165 s each on 16 vCPUs (AMD EPYC, AMD EPYC 9755, Intel Xeon).", "search for low forms with the learned potential PET-MAD and D3(BJ), 5 runs (124 to 141 atoms): 1,424 to 3,736 s each on 16 vCPUs (AMD EPYC, Intel Xeon).", "search for low forms with the learned potential PET-MAD and D3(BJ) (128 atoms): 2,065 s on 32 vCPUs (Intel Xeon).", "rev-vdW-DF2 single point in our DFT code, with a search for lower electronic states, 4 runs (124 to 141 atoms): 34 to 61 s each on 16 vCPUs (AMD EPYC, Intel Xeon).", "RPBE single point in our DFT code, with a search for lower electronic states, 4 runs (124 to 141 atoms): 24 to 78 s each on 16 vCPUs (AMD EPYC, AMD EPYC 9755, Intel Xeon).", "HSE06-D3(BJ) single point in our DFT code, with a search for lower electronic states, 3 runs (124 to 128 atoms): 11 s each on one H200.", "ωB97M-V single point in our DFT code, with a search for lower electronic states, 3 runs (124 to 128 atoms): 23 to 42 s each on one H200.", "HSE06-D3(BJ) single point in our DFT code, with a search for lower electronic states (141 atoms): 218 s on 16 vCPUs (AMD EPYC).", "ωB97M-V single point in our DFT code, with a search for lower electronic states (141 atoms): 842 s on 16 vCPUs (AMD EPYC).", "search for a molecule's low forms with the learned potential OrbMol-v2, 6 runs (2 to 29 atoms): 16 to 932 s each on 8 vCPUs (AMD EPYC).", "r²SCAN+rVV10 relaxation of a molecule in our DFT code, with the learned potential OrbMol-v2 choosing the steps, 6 runs (2 to 29 atoms): 12 to 823 s each on 16 vCPUs (AMD EPYC).", "r²SCAN+rVV10 single point of a molecule in our DFT code, with a search for lower electronic states, 4 runs (2 to 16 atoms): 29 to 53 s each on 8 vCPUs (AMD EPYC).", "rev-vdW-DF2 single point of a molecule in our DFT code, with a search for lower electronic states, 4 runs (2 to 16 atoms): 18 to 34 s each on 8 vCPUs (AMD EPYC).", "RPBE single point of a molecule in our DFT code, with a search for lower electronic states, 4 runs (2 to 16 atoms): 9 to 20 s each on 8 vCPUs (AMD EPYC).", "HSE06-D3(BJ) single point of a molecule in our DFT code, with a search for lower electronic states, 3 runs (15 to 29 atoms): 13 to 19 s each on one H200.", "ωB97M-V single point of a molecule in our DFT code, with a search for lower electronic states, 4 runs (15 to 29 atoms): 18 to 29 s each on one H200.", "HSE06-D3(BJ) single point of a molecule in our DFT code, with a search for lower electronic states, 2 runs (2 to 4 atoms): 19 to 20 s each on 8 vCPUs (AMD EPYC).", "ωB97M-V single point of a molecule in our DFT code, with a search for lower electronic states, 2 runs (2 to 4 atoms): 63 to 66 s each on 8 vCPUs (AMD EPYC).", "r²SCAN+rVV10 single point of a molecule in our DFT code, with a search for lower electronic states, 2 runs (17 to 29 atoms): 33 to 47 s each on 16 vCPUs (AMD EPYC).", "rev-vdW-DF2 single point of a molecule in our DFT code, with a search for lower electronic states, 2 runs (17 to 29 atoms): 25 to 32 s each on 16 vCPUs (AMD EPYC).", "RPBE single point of a molecule in our DFT code, with a search for lower electronic states, 2 runs (17 to 29 atoms): 17 s each on 16 vCPUs (AMD EPYC).", "HSE06-D3(BJ) single point of a molecule in our DFT code, with a search for lower electronic states (17 atoms): 13 s on one H100.", "r²SCAN+rVV10 single point of the bulk crystal in our DFT code, with a search for lower electronic states (8 atoms): 4 s on 16 vCPUs (AMD EPYC).", "rev-vdW-DF2 single point of the bulk crystal in our DFT code, with a search for lower electronic states (8 atoms): 4 s on 16 vCPUs (AMD EPYC).", "RPBE single point of the bulk crystal in our DFT code, with a search for lower electronic states (8 atoms): 3 s on 16 vCPUs (AMD EPYC).", "HSE06-D3(BJ) single point of the bulk crystal in our DFT code, with a search for lower electronic states (8 atoms): 42 s on 16 vCPUs (AMD EPYC).", "ωB97M-V single point of the bulk crystal in our DFT code, with a search for lower electronic states (8 atoms): 23 s on one H200."]}